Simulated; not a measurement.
{"formula": "ScHf2Ni4Ge2Si2", "space_group": "Immm", "property": "optical response and colour of a metal", "method": {"name": "r²SCAN", "program": "dft", "known_error": "In our tests on 21 metals, its reflectance near 633 nm missed the measured one by 4 percentage points in the median, but by 19 to 28 in copper, TiN and AuAl₂, and in an earlier test by 38 in VN."}, "notes": ["The spectrum is that of independent particles, without local fields or spin–orbit coupling. The free electrons' damping isn't calculated, but taken as 0.1 eV. The transitions between bands are smeared by 0.1 eV, and their lifetimes, which would smooth peaks and dips, are left out.", "A reflectance is a flat surface's at normal incidence, and the colour is that of its mirror reflection in daylight. They and ε are means over polarisations. The film is free-standing and has that mean ε, and the sunlight is AM1.5G. The sphere is far smaller than the wavelength, and a value for a range is a mean over photon energy.", "The lowest plasmon is taken as the first energy at which ε₁ rises through zero with an ε₂ under 2, or under 5 if that zero is sharp. The strongest peak of energy loss can lie far higher. Over 8 eV ε₁ often grazes zero, so the plasmon can be many eV wide, and another zero could have counted. Its energy hasn't been tested against measurement."], "structure": {"cell": {"a": 3.841, "b": 6.419, "c": 12.785}, "sites": [["Sc", "2a", 0, 0, 0], ["Hf", "4j", 0.5, 0, 0.3714], ["Ni", "8l", 0, 0.3005, 0.3184], ["Ge", "4h", 0, 0.2005, 0.5], ["Si", "4i", 0, 0, 0.2147]], "relaxed_in": "r²SCAN", "starting_structure": "a calculated one from the Open Quantum Materials Database"}, "values": {"unscreened_plasma_energy_of_free_electrons_eV": 2.47, "least_unscreened_plasma_energy_over_polarisations_eV": 1.72, "polarisation_of_plasmon_and_onset": "along b", "lowest_plasmon_eV": 18.09, "interband_onset_eV": null, "reflectance_percent": {"450 nm": 49, "550 nm": 47, "633 nm": 49, "650 nm": 50}, "permittivity_at_633_nm": {"ε1": 6.8, "ε2": 20}, "interband_ε2": {"0.5 eV": 28, "0.75 eV": 25, "1 eV": 21, "1.25 eV": 20, "1.5 eV": 21, "2 eV": 19, "3 eV": 15, "5 eV": 10}, "colour_CIELAB": {"L*": 75, "a*": 1, "b*": -1, "C*": 1}, "sunlight_absorbed_by_an_opaque_piece_percent": 50, "daylight_through_a_10_nm_film_percent": 23, "width_of_hyperbolic_range_eV": 0.0, "absorption_of_a_small_sphere_in_water_um2_per_um3": {"400 to 700 nm": 12, "700 to 1350 nm": 4.1}, "mean_interband_ε2_from_800_to_2500_nm": 22}, "ground_state": {"method": "r²SCAN", "program": "dft", "energy_above_hull_meV_per_atom": 0, "magnetic_order": "none"}, "notes_on_the_results": {"notes": ["The free electrons' plasma energy is 2.47 eV (2.7 along a, 2.8 along b and 1.7 along c). The plasmon is given for light polarised along b, where the crystal conducts best. That polarisation's ε₁ first rises through zero at 0.50 eV, but with an ε₂ of 24 that is too damped to count as a plasmon. The lowest zero that is sharp, or has little loss, is the plasmon at 18.09 eV.", "For light polarised along b, the ε₂ of the transitions between bands is already over 1 at 0.3 eV, the lowest energy that is looked at, so no onset is given. A clear window, in which it stays under 1 just above the plasmon, is looked for only where the plasmon lies under 5 eV.", "At 633 nm, depending on the polarisation, it reflects 48% along a, 47% along b and 53% along c, a contrast of 6 points.", "The absorption of a small sphere of it in water has no strong, clear peak between 0.5 and 5 eV, but rises to 42 μm² per μm³ by 5 eV. The sphere's plasmon needs ε₁ near −3.5 and a small ε₂.", "From 5.41 eV to 6.32 eV, ε₁ is negative for one polarisation and positive for another, and that is the widest of several such stretches. But to count as hyperbolic it has to be larger in size than ε₂ in both, and no such range is 0.05 eV wide. Within that stretch it comes nearest at 5.90 eV, where ε is −0.85 + 9.7i along a, −0.23 + 11i along b and 0.86 + 9.9i along c."]}, "run_times": {"this_property": ["r²SCAN single point with independent-particle optics (11 atoms, 432 k-points, 170 bands, k·p interpolation between the k-points): 3.2 min on 4 vCPUs (AMD EPYC)."]}}